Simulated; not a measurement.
{"formula": "MgTa2Ir3Sb3", "space_group": "Cc", "property": "band gap", "method": {"name": "HSE06, without phonons or spin–orbit coupling, but for the values that name the coupling", "program": "dft", "known_error": "In our tests on nine compounds of Pd, Pt or Ir without moments, none an oxide, fluoride or chloride, HSE06 missed the measured gap by 0.3 eV on average, either way."}, "notes": ["In our tests on eight semiconductors of Ru or Ir, HSE06's gaps were 0.3 eV wider than measured on average, and r²SCAN's were the nearer in six.", "HSE06's band edges were sought on its k-mesh, at points where the ground state's bands lie at or near their edges, and where its own levels pointed to a narrower gap. So a place that symmetry doesn't fix is usually taken from those bands, and is only rough.", "The change that spin–orbit coupling makes to the gap is from HSE06 made self-consistent with it.", "Coordinates of k are in the reciprocal axes of the conventional cell."], "values": {"band_gap_eV": 1.53, "gap_type": "indirect, but nearly direct", "valence_top_at": "near k = (0.54, 0.3, −0.04)", "conduction_bottom_at": "zone-boundary point k = (0, 1, 0)", "least_direct_gap_eV": 1.55, "least_direct_gap_at": "zone-boundary point k = (0, 1, 0)", "band_gap_with_spin_orbit_eV": 1.41, "gap_type_with_spin_orbit": "indirect", "least_direct_gap_with_spin_orbit_eV": 1.51}, "structure": {"cell": {"a": 7.608, "b": 13.17, "c": 7.614, "beta": 109.51}, "sites": [["Mg", "4a", 0, 0.0856, 0], ["Ta", "4a", 0.0027, 0.2517, 0.5052], ["Ta", "4a", 0.0048, 0.4168, 0.0051], ["Ir", "4a", 0.3644, 0.4065, 0.1145], ["Ir", "4a", 0.3721, 0.2402, 0.6373], ["Ir", "4a", 0.3969, 0.0833, 0.1368], ["Sb", "4a", 0.2417, 0.0774, 0.7565], ["Sb", "4a", 0.2508, 0.2468, 0.2578], ["Sb", "4a", 0.2662, 0.4198, 0.7488]], "relaxed_in": "r²SCAN", "starting_structure": "a calculated one from the Open Quantum Materials Database"}, "ground_state": {"method": "r²SCAN", "program": "dft", "energy_above_hull_meV_per_atom": 0, "band_gap_eV": 1.08, "band_gap_with_spin_orbit_eV": 0.98, "magnetic_order": "none"}, "run_times": {"this_property": ["HSE06 single point with band energies, 2 runs (18 atoms): 40 s (18 k-points, bands at 3 k-points) and 60 s (36 k-points, bands at 4 k-points) on 16 vCPUs (AMD EPYC).", "HSE06+SOC single point with band energies (18 atoms, 18 k-points, bands at 3 k-points): 4.4 min on 32 vCPUs (AMD EPYC).", "Together these used 2.8 vCPU-hours."]}}